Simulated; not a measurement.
{"formula": "YCu2Au4", "space_group": "I4/mmm", "property": "orbital make-up of the electronic states", "method": {"name": "r²SCAN, with Löwdin's projections of the states", "program": "our DFT code", "known_error": "In our tests on 61 crystals, our DFT code and VASP agreed within 0.05 eV on a centre and 1 point on a share nine times in ten, but another choice of orbitals often changes a share by 10 to 60% of itself, and typically moves a centre by 0.1 eV, or by 0.3 for an early metal's d and 0.7 for a metal's p."}, "notes": ["Our DFT code projects the states on free atoms' orbitals, made orthogonal by Löwdin's method, and our own script averages over energy, so counts and shares are approximate.", "A shell's centre is the mean energy of the middle 80% of its filled states, over all its element's atoms, and its marks are the means around their 10% and 90% points. Its count includes its share of the bonds, so a formally empty shell has one too.", "Energies are from the Fermi level, and states are counted down to −12 eV, or −17 for Y 4d. A shell may have gaps between its marks, so its centre is a mean and needn't be a level. Weight in a distant band can pull a mark far out, and the centre too.", "Densities of states are of both spins, and are converged to about 5%, except beside narrow peaks and in dips. Those at the Fermi level are averaged over about 0.1 eV, so beside a steep edge they take in its tail.", "The d shell of Y is wide enough to take in part of the neighbours' states, so its weight in the filled states and at the Fermi level can be too high.", "These states are calculated without spin–orbit coupling, which would split Au 5d."], "caution": "Some of these results are doubtful; see the notes after them.", "structure": {"cell": {"a": 6.889, "c": 5.184}, "sites": [["Y", "2a", 0, 0, 0], ["Cu", "4d", 0, 0.5, 0.25], ["Au", "8h", 0.2994, 0.2994, 0]], "relaxed_in": "r²SCAN", "starting_structure": "a calculated one from the Alexandria database"}, "values": {"filled_shells": {"Y 4d": {"electrons_per_atom": 2.1, "centre_eV": -3.33, "lower_mark_eV": -6.5, "upper_mark_eV": -0.2}, "Cu 3d": {"electrons_per_atom": 9.8, "centre_eV": -2.33, "lower_mark_eV": -3.8, "upper_mark_eV": -1.6}, "Au 5d": {"electrons_per_atom": 9.7, "centre_eV": -4.84, "lower_mark_eV": -6.3, "upper_mark_eV": -2.7}}, "states_at_the_fermi_level_per_eV_per_atom": 0.46, "mean_states_per_eV_per_atom_in_ranges_from_the_fermi_level": {"−1.5 to 0 eV": 0.4, "−0.3 to 0 eV": 0.51, "0 to 0.3 eV": 0.46, "0 to 1.5 eV": 0.35}, "shares_at_the_fermi_level_percent": {"Y 4d": 33, "Cu 3d": 11, "Au 5d": 9, "the rest": 48}, "states_at_the_fermi_level_per_eV_per_atom_of_its_element": {"Y 4d": 1.05, "Cu 3d": 0.17, "Au 5d": 0.07}}, "ground_state": {"method": "r²SCAN", "program": "our DFT code", "energy_above_hull_meV_per_atom": 52, "magnetic_order": "none"}, "notes_on_the_results": {"notes": ["Within 1.5 eV of the Fermi level the density of states, per eV and atom and averaged over about 0.1 eV, is highest (0.81) at the lower end of that range. Within 1.5 eV of the Fermi level it is lowest (0.23) at −1.00 eV.", "The rest of the states lies in shells that aren't named, such as most elements' outer s, or in no orbital, as between the atoms. At the Fermi level it is so large that the named shells are a poor description. Most metals' empty p shells aren't projected on, so their neighbours' counts and shares take in part of that weight.", "The remaining notes are on the crystal's structure and ground state.", "The crystal's relaxation began in space group C2/m with 7 atoms in the primitive cell, and ended within 0.03 Å of the higher symmetry of space group I4/mmm."]}, "run_times": {"this_property": ["Our DFT code, r²SCAN single point with density of states (7 atoms, 9×9×9 k-mesh, 16×16×16 k-mesh for the density of states): 26 s on 16 vCPUs (AMD EPYC)."]}}